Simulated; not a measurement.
{"formula": "Gd2Zn2SbAsO2", "space_group": "P4mm", "property": "band gap", "method": {"name": "HSE06, without phonons or spin–orbit coupling, but for the values that name the coupling", "program": "dft", "known_error": "In our tests on 150 semiconductors to which it gave 1 to 4 eV, HSE06 missed the measured gap by 0.3 eV on average, and was up to about 1 eV too narrow in ionic ones."}, "notes": ["The least direct gap is taken within one spin.", "HSE06's band edges were sought on its k-mesh, at points where the ground state's bands lie at or near their edges, and where its own levels pointed to a narrower gap. So a place that symmetry doesn't fix is usually taken from those bands, and is only rough.", "That is with the moments along c, and is only an estimate, since a magnet's band edges may be other states in the two methods.", "Coordinates of k are in the reciprocal axes of the conventional cell.", "The remaining notes are on the crystal's structure and ground state.", "r²SCAN can choose the wrong magnetic order, or give one to a crystal that really has none."], "caution": "The crystal's structure or ground state is in some doubt; see the notes after the results.", "values": {"band_gap_eV": 1.19, "gap_type": "indirect", "valence_top_at": "near k = (0.2, 0, 0)", "conduction_bottom_at": "Γ", "least_direct_gap_eV": 1.23, "least_direct_gap_at": "Γ", "band_gap_with_spin_orbit_eV": 1.03}, "structure": {"cell": {"a": 4.032, "c": 9.197}, "sites": [["Gd", "1a", 0, 0, 0], ["Gd", "1b", 0.5, 0.5, 0.2382], ["Zn", "2c", 0.5, 0, 0.6411], ["Sb", "1a", 0, 0, 0.4474], ["As", "1b", 0.5, 0.5, 0.8118], ["O", "2c", 0.5, 0, 0.1196]], "relaxed_in": "r²SCAN", "starting_structure": "a calculated one from the Open Quantum Materials Database"}, "ground_state": {"method": "r²SCAN", "program": "dft", "energy_above_hull_meV_per_atom": 7, "band_gap_eV": 0.83, "band_gap_with_spin_orbit_eV": 0.67, "magnetic_order": "ferrimagnetic", "kind_of_order_is_decided_in_this_method": false}, "notes_on_the_results": {"notes": ["Both edges belong to the spin of the positive moments.", "The gap with spin–orbit coupling is HSE06's, less the 0.16 eV that the coupling takes from the gap in r²SCAN on this structure.", "The remaining notes are on the crystal's structure and ground state.", "The magnetic order is undecided, since the lowest states are too close to rank with confidence. Its opposed Gd moments are equal, as in an antiferromagnet, and it counts as ferrimagnetic only because no symmetry relates their sites."]}, "run_times": {"this_property": ["HSE06 single point with band energies (8 atoms, 75 k-points, bands at 8 k-points, spin-polarised): 65 s on 16 vCPUs (Intel Xeon).", "PBEsol+U single point (8 atoms, 16 k-points, spin-polarised): 10 s on 4 vCPUs (Intel Xeon).", "HSE06 single point (8 atoms, 75 k-points, spin-polarised): 30 s on 16 vCPUs (Intel Xeon).", "Together these used 26 vCPU-minutes."]}}